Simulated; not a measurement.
{"formula": "RbNb(AsO4)2", "space_group": "C2/m", "property": "elastic stiffness", "method": {"name": "r²SCAN, from the stresses under strains of about 1% with the atoms relaxed, at 0 K", "program": "dft", "known_error": "In our tests of r²SCAN on semiconductors and insulators without moments, the bulk modulus was typically 6% from the measured one (167 crystals), and the shear modulus 4%, mostly too high (57)."}, "notes": ["The constants are the independent ones, in Voigt's notation, with x along a and y in the plane of a and b.", "The first three moduli are a polycrystal's, as Hill's means of Reuss's and Voigt's bounds, and they give the sound speeds and the Debye temperature. The hydrostatic bulk modulus is a single crystal's, in the limit of zero pressure. The minimum conductivity is Cahill's estimate of what vibrations alone would carry in the same solid fully disordered, at high temperature, and isn't the crystal's.", "An elastically stable crystal can still have unstable vibrations.", "The remaining notes are on the crystal's structure and ground state.", "In a wide-gap oxide of Ti, V, Nb, Ta, Mo or W, the gap in r²SCAN is typically 0 to 15% below the measured edge of absorption, by our tests."], "caution": "Some of these results are doubtful; see the notes after them.", "structure": {"cell": {"a": 8.728, "b": 5.478, "c": 8.469, "beta": 94.24}, "sites": [["Rb", "2a", 0, 0, 0], ["Nb", "2c", 0, 0, 0.5], ["As", "4i", 0.3652, 0, 0.7042], ["O", "4i", 0.2198, 0, 0.5576], ["O", "4i", 0.3139, 0, 0.8847], ["O", "8j", 0.0252, 0.2525, 0.3362]], "relaxed_in": "r²SCAN", "starting_structure": "a calculated one, made by putting other elements into a structure from the Materials Project or the Crystallography Open Database and relaxing it with the learned potential PET-OMat"}, "values": {"bulk_modulus_GPa": 28.8, "shear_modulus_GPa": 17.7, "young_modulus_GPa": 44.1, "poisson_ratio": 0.25, "elastically_stable": true, "elastic_constants_GPa": {"C11": 55.6, "C12": 33.0, "C13": 6.5, "C22": 146, "C23": 15.5, "C33": 30.1, "C44": 17.4, "C55": 17.1, "C66": 14.3, "C15": -8.2, "C25": -6.6, "C35": -6.3, "C46": -9.1}, "density_g_per_cm3": 3.75, "hydrostatic_bulk_modulus_GPa": 19.6, "bulk_modulus_bounds_GPa": [19.6, 38.0], "shear_modulus_bounds_GPa": [13.8, 21.5], "universal_anisotropy_index": 3.7, "bulk_over_shear_modulus": 1.63, "young_moduli_along_x_y_z_GPa": [45.4, 122, 26.6], "linear_compressibilities_along_x_y_z_per_TPa": [16.9, 0.39, 33.7], "longitudinal_sound_speed_km_per_s": 3.74, "transverse_sound_speed_km_per_s": 2.17, "mean_sound_speed_km_per_s": 2.41, "debye_temperature_K": 280, "minimum_lattice_thermal_conductivity_W_per_m_K": 0.68}, "ground_state": {"method": "r²SCAN", "program": "dft", "energy_above_hull_meV_per_atom": 0, "magnetic_order": "none"}, "notes_on_the_results": {"notes": ["The crystal is so anisotropic that its polycrystal's moduli are only a rough guide."]}, "run_times": {"this_property": ["r²SCAN relaxation in a fixed cell for the elastic constants, 9 runs (12 atoms, 96 k-points): from 9 s (7 steps) to 28 s (6 steps) on 16 vCPUs, summing to 2.5 min."]}}